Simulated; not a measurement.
{"formula": "MgCu3Al2", "space_group": "P4/mmm", "property": "optical response and colour of a metal", "method": {"name": "r²SCAN", "program": "dft", "known_error": "In our tests on 21 metals, its reflectance near 633 nm missed the measured one by 4 percentage points in the median, but by 19 to 28 in copper, TiN and AuAl₂, and in an earlier test by 38 in VN."}, "notes": ["The spectrum is that of independent particles, without local fields or spin–orbit coupling. The free electrons' damping isn't calculated, but taken as 0.1 eV. The transitions between bands are smeared by 0.1 eV, and their lifetimes, which would smooth peaks and dips, are left out.", "A reflectance is a flat surface's at normal incidence, and the colour is that of its mirror reflection in daylight. They and ε are means over polarisations. The film is free-standing and has that mean ε, and the sunlight is AM1.5G. The sphere is far smaller than the wavelength, and a value for a range is a mean over photon energy.", "r²SCAN puts the filled d bands of Cu too high, so any transitions from them begin too low, in a true metal by some tenths of an eV.", "The lowest plasmon is taken as the first energy at which ε₁ rises through zero with an ε₂ under 2, or under 5 if that zero is sharp. The strongest peak of energy loss can lie far higher. Over 8 eV ε₁ often grazes zero, so the plasmon can be many eV wide, and another zero could have counted. Its energy hasn't been tested against measurement."], "structure": {"cell": {"a": 3.001, "c": 9.07}, "sites": [["Mg", "1a", 0, 0, 0], ["Cu", "1d", 0.5, 0.5, 0.5], ["Cu", "2h", 0.5, 0.5, 0.189], ["Al", "2g", 0, 0, 0.3379]], "relaxed_in": "r²SCAN", "starting_structure": "a calculated one from the Alexandria database"}, "values": {"unscreened_plasma_energy_of_free_electrons_eV": 7.03, "least_unscreened_plasma_energy_over_polarisations_eV": 6.63, "polarisation_of_plasmon_and_onset": "none, as they are those of the mean ε", "lowest_plasmon_eV": 15.25, "interband_onset_eV": null, "reflectance_percent": {"450 nm": 73, "550 nm": 73, "633 nm": 70, "650 nm": 70}, "permittivity_at_633_nm": {"ε1": -15, "ε2": 33}, "interband_ε2": {"0.5 eV": 46, "0.75 eV": 20, "1 eV": 26, "1.25 eV": 37, "1.5 eV": 38, "2 eV": 32, "3 eV": 11, "5 eV": 5.0}, "plasmonic_quality_−ε1/ε2_at_633_nm": 0.45, "colour_CIELAB": {"L*": 88, "a*": -1, "b*": -1, "C*": 2}, "sunlight_absorbed_by_an_opaque_piece_percent": 27, "daylight_through_a_10_nm_film_percent": 13, "width_of_hyperbolic_range_eV": 0.0, "absorption_of_a_small_sphere_in_water_um2_per_um3": {"400 to 700 nm": 9.4, "700 to 1350 nm": 3.6}, "mean_interband_ε2_from_800_to_2500_nm": 32}, "ground_state": {"method": "r²SCAN", "program": "dft", "energy_above_hull_meV_per_atom": 65, "magnetic_order": "none"}, "notes_on_the_results": {"notes": ["The free electrons' plasma energy is 7.03 eV (7.2 across c and 6.6 along c). With the transitions between bands, the lowest plasmon lies at 15.25 eV, where the mean ε₁ rises through zero and ε₂, with the free electrons' part, is 0.53.", "Up to 8 eV, the mean ε₂ of the transitions between bands has a local peak of 40 at 1.4 eV. It is already over 1 at 0.3 eV, the lowest energy that is looked at, so no onset is given. A clear window, in which it stays under 1 just above the plasmon, is looked for only where the plasmon lies under 5 eV.", "At 633 nm, depending on the polarisation, it reflects 71% across c and 69% along c, a contrast of 2 points.", "The absorption of a small sphere of it in water has no strong, clear peak between 0.5 and 5 eV, but rises to 107 μm² per μm³ by 5 eV. The sphere's plasmon needs ε₁ near −3.5 and a small ε₂."]}, "run_times": {"this_property": ["r²SCAN single point with independent-particle optics (6 atoms, 726 k-points, 363-point k-mesh for the optics, 65 bands, k·p interpolation between the k-points): 29 s on 4 vCPUs (AMD EPYC)."]}}